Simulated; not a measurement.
{"formula": "Ag2(NO3)Br", "space_group": "Pnma", "property": "point defect", "of": {"defect": "Ag vacancy", "site": ["Ag", "4c", 0.2599, 0.25, 0.9733]}, "method": {"name": "HSE06 supercell at one k-point, with the atoms held where r²SCAN left them after a search in PBEsol, and corrected for its size", "program": "VASP 6.6.1, with our DFT code for the band gap and the permittivities, and pydefect 0.10.1 for the correction", "known_error": "This sort of defect wasn't checked systematically, but donors' levels deeper than 0.1 eV were 0.3 eV from measured ones on average, and anion vacancies' 0.5 eV; it binds localised holes less deeply than our study in r²SCAN, by up to 2 eV in the widest gaps."}, "notes": ["Charges from +1 to −3 were calculated, in a supercell of 112 atoms whose images lie 12.2 Å apart. There, at one mean-value k-point, away from Γ, VASP relaxed 16 defect structures with PBEsol, and then, with r²SCAN, the best at each charge that the defect held. A relaxation stops, often at its first step in the second functional, once it is predicted to gain under 4 meV more in the first or 8 meV in the second, and that gain is counted. One that runs out of steps may have up to 50 meV left. The size correction (after Kumagai and Oba) uses a static permittivity taken as 9.4 to 9.7 by axis. In our DFT code's perturbation theory with r²SCAN a polar vibration is imaginary, at 61i cm⁻¹, so the crystal has no static permittivity of its own, and that vibration is taken as real and very soft. Of two sites it is on the one that is lowest at a charge of −1, by 0.02 eV in PBEsol. Its other charges were started only there, and on another site its levels may differ.", "The remaining notes are on the crystal's structure and ground state.", "r²SCAN puts Cu's and Ag's filled d levels too high, so such a compound's gap is typically 0.8 to 1.5 eV too narrow, and can close."], "caution": "Some of these results are doubtful; see the notes after them.", "structure": {"cell": {"a": 6.734, "b": 5.08, "c": 13.001}, "sites": [["Ag", "4c", 0.1399, 0.25, 0.2486], ["Ag", "4c", 0.2599, 0.25, 0.9733], ["N", "4c", 0.1456, 0.25, 0.6489], ["Br", "4c", 0.3885, 0.25, 0.4105], ["O", "4c", 0.2882, 0.25, 0.7102], ["O", "8d", 0.0719, 0.0363, 0.6178]], "relaxed_in": "r²SCAN", "starting_structure": "a measured one from the Crystallography Open Database"}, "values": {"host_band_gap_eV": 3.12, "stable_charges": [0, -1], "further_charges_may_be_stable": true, "transition_levels": [{"charges": "0/-1", "above_valence_band_eV": null, "below_conduction_band_eV": null}]}, "ground_state": {"method": "r²SCAN", "program": "our DFT code", "energy_above_hull_meV_per_atom": 0, "magnetic_order": "none"}, "notes_on_the_results": {"notes": ["By its imaginary polar vibration the perfect crystal would distort at 0 K, and these numbers are for the undistorted form.", "VASP then ran HSE06 on two of the defect's structures and on the perfect cell, with the atoms held. Those are the states that were stable in r²SCAN or might become so, and the hybrid hasn't tested any other charge. The valence-band top is the perfect cell's highest level, moved by r²SCAN's step from its k-point to the true top, and the gap of 3.1 eV is HSE06's by our DFT code.", "As the Fermi level rises through the gap, the defect's charge goes from 0 to −1. (0/−1) isn't settled: at a charge of 0, the study in r²SCAN, with self-interaction taken out, traps its hole, and the hybrid binds it less than that study does, and by under 0.6 eV if at all, on a structure from that study. It isn't known whether the defect can turn positive.", "Counting from the valence-band top, the study from r²SCAN's energies, in the same gap, has (0/−1) at 0.97 eV. That study's energy at a charge of 0 isn't plain r²SCAN's, whose self-interaction tends to spread a carrier. The trapped hole's energy is taken from its orbital, as calculated in the same structure without that carrier.", "At a charge of −1, its 4 nearest O (at first 2.64 Å away) move about 0.1 Å outwards, its 3 nearest Br (at first 2.85 to 2.92 Å away) move about 0.1 Å outwards, and its nearest N (at first 3.04 Å away) moves about 0.15 Å outwards.", "With self-interaction taken out, the study in r²SCAN traps a hole 0.97 eV from the valence-band top, at a charge of 0. Methods can differ by half an eV or more on such a carrier, even on one structure.", "These further numbers aren't settled. A state at a charge of 0 isn't counted, since a carrier is bound less than in r²SCAN with its self-interaction taken out. If it is counted, then by HSE06's own states, at 0 and −1, (0/−1) lies 0.37 eV above the valence-band top.", "No starting structure put a second hole into the first one's distortion, so a state with two may lie lower than any here, which would deepen its level or add one.", "HSE06 often makes so wide a gap too narrow, by a few tenths of an eV or, in the widest, by over 2 eV, so levels may lie further from one edge or both than is given, and one just inside the true gap may be missed."]}, "run_times": {"this_property": ["Our DFT code, r²SCAN single point (28 atoms, 24 k-points): 21 s on 4 vCPUs (AMD EPYC).", "Our DFT code, r²SCAN single point (28 atoms, 80 k-points): 11 s on 16 vCPUs (AMD EPYC).", "Our DFT code, HSE06 single point with band energies (28 atoms, 30 k-points, bands at 3 k-points): 4.2 min on 16 vCPUs (AMD EPYC).", "Our DFT code, r²SCAN single point with band energies (28 atoms, 64 k-points, bands at 4 k-points): 11 s on 16 vCPUs (AMD EPYC).", "Our DFT code, r²SCAN DFPT Γ-point phonons, permittivity and Born charges with their ground state (28 atoms, 32 k-points, further k-points of its own for the field's response): 2.0 min on 16 vCPUs (AMD EPYC).", "pydefect, finite-size charge corrections, 24 runs: 2 to 8 s each on 4 vCPUs, summing to 83 s.", "Its runs, timed or not, include those on the perfect crystal, and the semilocal search for the defect's structures."]}}